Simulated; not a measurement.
{"formula": "Ta2CTeSe", "space_group": "P3m1", "property": "relaxed structure and formation energy", "method": {"name": "r²SCAN+rVV10", "program": "dft", "known_error": "On layered crystals in our tests, it missed measured formation enthalpies by 0.08 eV per atom and volumes by 1.9% on average. Its competing phases and elements may have used one too. Put on one zero, their energies agreed within 0.13 meV per atom in nine of ten, but about one magnetic run in fifty ended in another state."}, "notes": ["A learned potential took the relaxation's first steps, and DFT finished it. No distortion of lower symmetry was looked for, except any that an order of spins or orbitals brings, so the crystal may be unstable against one.", "The values with spin–orbit coupling rest on a further run, with no atom moved. All the others leave it out.", "The hull is built from a list of measured and predicted phases of these elements, in the same method. Most of those were relaxed by a learned potential and then loosely by DFT, which in a few left the potential's cell as it was.", "In our tests the cohesive energies of 22 transition metals missed by 0.4 eV per atom on average, and a compound carries its elements' errors in proportion.", "The states at the Fermi level are averaged over about 0.1 eV.", "A label such as Ta1 counts that element's sites, in the structure's order.", "Our list of phases has no other structure of this formula, so none was compared."], "structure": {"cell": {"a": 3.366, "c": 9.377}, "sites": [["Ta", "1a", 0, 0, 0], ["Ta", "1b", "1/3", "2/3", 0.2394], ["C", "1c", "2/3", "1/3", 0.1227], ["Te", "1a", 0, 0, 0.4581], ["Se", "1b", "1/3", "2/3", 0.8143]], "relaxed_in": "r²SCAN+rVV10", "before_relaxation": {"source": "a calculated one from the Open Quantum Materials Database", "space_group": "P3m1", "cell": {"a": 3.378, "c": 10.022}, "sites": [["Ta", "1a", 0, 0, 0], ["Ta", "1b", "1/3", "2/3", 0.2258], ["C", "1c", "2/3", "1/3", 0.116], ["Te", "1a", 0, 0, 0.4325], ["Se", "1b", "1/3", "2/3", 0.8245]]}}, "values": {"formation_energy_eV_per_atom": -0.745, "energy_above_hull_meV_per_atom": 0, "cohesive_energy_eV_per_atom": 6.66, "band_gap_eV": 0.0, "states_at_fermi_level_per_eV_per_atom": 0.19, "unenhanced_sommerfeld_coefficient_mJ_per_K2_per_mol_of_atoms": 0.45, "density_g_per_cm3": 10.48, "volume_Å3_per_atom": 18.4, "magnetic_order": "none", "formation_energy_with_spin_orbit_eV_per_atom": -0.74, "band_gap_with_spin_orbit_eV": 0.0, "states_at_fermi_level_with_spin_orbit_per_eV_per_atom": 0.18, "dimensions_of_bonding": 2, "is_polar": true, "nearest_neighbours_Å": {"Ta–C": 2.23, "Ta–Se": 2.61, "Ta–Te": 2.82}, "neighbours": {"Ta1": "3 C at 2.26 Å, 3 Se at 2.61 Å and 3 Ta at 2.97 Å [TaC₃Se₃ octahedron, angles 80 to 96°]", "Ta2": "3 C at 2.23 Å, 3 Te at 2.82 Å and 3 Ta at 2.97 Å [TaC₃Te₃ octahedron, angles 73 to 98°]", "C": "6 Ta (3 at 2.23 and 3 at 2.26 Å)", "Te": "3 Ta at 2.82 Å and 6 Te at 3.37 Å", "Se": "3 Ta at 2.61 Å"}, "lowest_mixture_of_other_formulas": [{"formula": "Ta2CSe2", "space_group": "R-3m", "share_of_atoms": 0.5, "formation_energy_eV_per_atom": -0.916, "structure_is_by_analogy": true}, {"formula": "Ta2CTe2", "space_group": "P-3m1", "share_of_atoms": 0.5, "formation_energy_eV_per_atom": -0.558, "structure_is_by_analogy": true}], "energy_above_that_mixture_meV_per_atom": -8}, "notes_on_the_results": {"notes": ["Through its 3 C and 3 Se, Ta1 shares edges with 9 Ta, and corners with 3 Ta (Ta–C–Ta 179°). Through its 3 C and 3 Te, Ta2 shares edges with 9 Ta, and corners with 3 Ta (Ta–C–Ta 179°).", "The strongest bonds, judged by their lengths, form layers, and the shortest contact between those is Te–Se at 3.87 Å.", "The formation energy is relative to bcc Ta, graphite, trigonal Te and trigonal Se.", "No lower state came from starting with parallel spins.", "It has no gap, as the valence and conduction bands overlap, by at least 0.55 eV.", "With spin–orbit coupling it has no gap, as the valence and conduction bands overlap by at least 0.58 eV. Without it there is none, as they overlap by at least 0.55 eV. The two overlaps come from different k-points, so a change in them needn't all be the coupling's."]}, "run_times": {"relaxation_and_ground_state": ["The learned potential PET-MAD, first guess at the structure, which DFT may not use (5 atoms): 13 s on 4 vCPUs (AMD EPYC).", "r²SCAN+rVV10 single point, 4 runs (5 atoms): from 7 s (432 k-points, light settings) to 12 s (432 k-points, spin-polarised, light settings) on 4 vCPUs (AMD EPYC), summing to 40 s.", "r²SCAN+rVV10 relaxation (5 atoms, 484 k-points, 7 steps): 23 s on 4 vCPUs (AMD EPYC).", "r²SCAN+rVV10 relaxation (5 atoms, 1,125 k-points, 6 steps): 14 s on 16 vCPUs (AMD EPYC).", "r²SCAN+rVV10 single point with band energies, 2 runs (5 atoms, 576 k-points): 10 s (bands at 11 k-points) and 22 s (bands at 267 k-points) on 4 vCPUs (AMD EPYC).", "r²SCAN+rVV10 single point with band energies (5 atoms, 576 k-points, bands at 848 k-points): 25 s on 16 vCPUs (AMD EPYC).", "r²SCAN+rVV10 single point with density of states (5 atoms, 225 k-points, 1,800-point k-mesh for the density of states): 22 s on 4 vCPUs (AMD EPYC).", "r²SCAN+rVV10+SOC single point with density of states (5 atoms, 225 k-points, 1,800-point k-mesh for the density of states): 29 s on 16 vCPUs (AMD EPYC).", "r²SCAN+rVV10+SOC single point with band energies (5 atoms, 225 k-points, bands at 11 k-points): 19 s on 4 vCPUs (AMD EPYC).", "Together these used 28 vCPU-minutes."]}}